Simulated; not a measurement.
{"what": "The passage of one C atom through monolayer 1H-WSe₂ with two Se vacancies, one in each face and as close as they can be.", "series": ["Non-metal atoms through monolayer 1H-WSe₂ with two Se vacancies, one in each face and as close as they can be (the atom changes)", "C atoms through openings in monolayer 1H-WSe₂ (the opening changes)", "C atoms through sheets with two chalcogen vacancies, one in each face and as close as they can be (the sheet changes)"], "method": "Plane-wave PAW DFT in VASP 6.6.1, with Gaussian smearing of 0.01 eV, and a correction of the energy for the cell's dipole. Structures, and every value that names no other method, are from r²SCAN+rVV10 on Γ alone, at its own lattice constant. Structures, paths and vibrations are on quicker settings (450 eV, coarser grids and softer datasets), and the values under energies are single points at 500 eV. At each minimum and top the next lower total moment was tried too. So was the next higher, if the free guest and the empty sheet have that much, if moments were opposed, or if the gap for turning a spin was under 1.2 eV. Where a low-lying state had two or more unpaired electrons on separate atoms, one start with those opposed was tried as well. The values of HSE06+D3(BJ), rev-vdW-DF2, RPBE+D3(0) are single points at those structures, from r²SCAN+rVV10's lowest spin state and any of another total within 0.4 eV, and not their own minima or saddles. D3 is added by the library dftd3, with no three-body term. Each value under energies includes the change that r²SCAN+rVV10 gave on a shifted 2×2 k-mesh. The periodic cell is neutral, with one guest, and the sheet free-standing, with no substrate or field. Spin is collinear, with no spin–orbit coupling. Energies are static, with no zero-point or thermal terms, except where they say so.", "search": "The learned potential PET-MAD-S 1.6 proposed the structures: it dropped the atom on up to ten spots of each face (or of one, where they're alike) and put it at 16 random places in the sheet, all within 2.5 Å of the defect's middle, and relaxed 1 way through, of which 1 had its minima relaxed in DFT. The minima and tops given here were then relaxed in r²SCAN+rVV10, with every atom free and the cell fixed, by our own optimiser. A hop's images were roughly relaxed across it, each with a spring to its proposed place, and its saddle was then converged with no spring. A saddle's order was tested only in the guest's own vibrations. The atom was also dropped into the widest channel in r²SCAN+rVV10 itself, and straight over the potential's best landing if that lay within the sheet and no other drop had reached it. The path is the lowest over all those hops, which may be joined through copies by symmetry. Hops that looked far lower than the highest weren't climbed. No path was tried on which the atom stays behind in place of one of the sheet's, or carries one away, so a lower route may exist.", "lab_check": "This kind missed its only measured barrier: r²SCAN+rVV10 gives 4.2 eV for H through flat graphene, four times the 1.0 eV that one lab infers for it (Sun et al., arXiv:1912.09220), perhaps of another process. H's binding to graphene is within 3% of a value inferred from its lifetime on graphite, and Si's bond in graphene's vacancy within 4% of its imaged length. Six of seven observed sites or moments are right. The exception is H on h-BN, which is seen on B in a thin film, and here rests unbonded. Nothing is checked for the chalcogenides, or for a barrier at a defect.", "known_errors": "The search can miss a lower path or minimum. Two random cases that were searched again, harder and from another seed, gave the same within 1 meV, which is too few to say how often. The cell's size is still untested for atoms. The other functionals are at the main one's lattice constant, so part of their spread is strain. In graphene and h-BN, RPBE gains about 0.8 eV for each Å by which the sheet's bonds lengthen in all, which can be most of a low barrier, and rev-vdW-DF2 a third of that. ", "definitions": "A minimum counts if the guest has pulled none of the sheet's atoms from its place and lies within 3.3 Å of the defect's axis, or else only where no other was found. A landing is the lowest such one that an atom dropped from that side relaxed into, which can lie within the sheet, or any lower one on the paths at over 2.2 Å from the middle on that side, if the way from there has the same top. A barrier is the path's top over that landing, so it leaves out the energy to get away again afterwards. The binding energy is the free atom's and the empty sheet's, less that of the deepest minimum that counts, which needn't lie on the path. A height is over the sheet's middle plane, as that lies about the atom.", "empty_sheet": {"cell": "W27Se52", "lattice_constant_A": 3.304, "faces_are_alike": true, "widest_straight_channel_radius_to_the_nuclei_A": 1.79, "cell_moment_muB": 0, "gap_between_the_cells_levels_at_Γ_eV": {"r²SCAN+rVV10": 1.29, "HSE06+D3(BJ)": 1.69}, "about": "It was relaxed from the lowest form that an earlier search, in our DFT code, had found from starts near the plain cut. One whose atoms have hopped to other sites could be lower.", "largest_move_as_the_opening_relaxed_A": 0.29}, "free_atom_moment_muB": {"r²SCAN+rVV10": 2.0, "HSE06+D3(BJ)": 2.0, "rev-vdW-DF2": 2.0, "RPBE+D3(0)": 2.0}, "outcome": "In r²SCAN+rVV10 the top lies 7.9 eV under the free atom, so the barrier and any rate are only those of moving between two bound sites, and not of getting free.", "energies": {"barrier_from_above_eV": {"r²SCAN+rVV10": 0.29, "HSE06+D3(BJ)": 0.28, "rev-vdW-DF2": 0.35, "RPBE+D3(0)": 0.37}, "binding_energy_eV": {"r²SCAN+rVV10": 8.23, "HSE06+D3(BJ)": 8.54, "rev-vdW-DF2": 8.17, "RPBE+D3(0)": 7.87}, "top_over_the_free_atom_eV": {"r²SCAN+rVV10": -7.94, "HSE06+D3(BJ)": -8.25, "rev-vdW-DF2": -7.83, "RPBE+D3(0)": -7.5}}, "agreement": {"barrier_from_above": "The 4 functionals span 0.090 eV (31% of r²SCAN+rVV10's value), and agree on the sign.", "binding_energy": "The 4 functionals span 0.67 eV (8% of r²SCAN+rVV10's value), and agree on the sign.", "top_over_the_free_atom": "The 4 functionals span 0.75 eV (9% of r²SCAN+rVV10's value), and agree on the sign."}, "the_guest's_vibrations_per_cm": {"about": "Harmonic, and negative where imaginary. The sheet is held still, so the top's lowest, which is taken as the one along the path, can be real. Those under about 100, or 200 for H, are within the noise.", "at_the_landing_from_above": [463, 745, 750], "at_the_top": [-262, 798, 802]}, "what_zero_point_energy_would_add_to_the_barrier_eV": -0.02, "rates": {"about": "Passages a second of an atom at the upper landing, by harmonic transition-state theory with no tunnelling: the prefactor times exp(−barrier/kT). The prefactor has only the guest's own vibrations and zero-point energy, with the sheet held still and soft or imaginary modes taken as at least 50 cm⁻¹, so it's rough, by a factor of ten or more. It leaves out getting away on the far side, and the atom's leaving, pairing or etching the sheet by easier ways.", "at_25_C": {"log10_of_the_prefactor_per_s": 13.1, "log10_of_the_rate_per_s": {"r²SCAN+rVV10": 8.2, "HSE06+D3(BJ)": 8.4, "rev-vdW-DF2": 7.2, "RPBE+D3(0)": 6.9}, "spread_in_decades": 1.5}, "at_400_C": {"log10_of_the_prefactor_per_s": 13.1, "log10_of_the_rate_per_s": {"r²SCAN+rVV10": 10.9, "HSE06+D3(BJ)": 11.0, "rev-vdW-DF2": 10.5, "RPBE+D3(0)": 10.3}, "spread_in_decades": 0.7}}, "landing_from_above": {"height_A": 0.62, "nearest_neighbours_A": {"W": [1.97, 1.97, 1.97]}, "moment_in_the_guest's_paw_sphere_muB": 0.0, "guest_bader_charge_e": -1.31, "largest_move_of_a_sheet_atom_A": 0.26, "cell_moment_muB": 0, "gap_between_the_cells_levels_at_Γ_eV": {"r²SCAN+rVV10": 1.22, "HSE06+D3(BJ)": 1.64}}, "top_of_the_path": {"height_A": 0.01, "nearest_neighbours_A": {"W": [1.95, 1.95, 1.95]}, "moment_in_the_guest's_paw_sphere_muB": 0.0, "guest_bader_charge_e": -1.38, "largest_move_of_a_sheet_atom_A": 0.34, "sheet_bonds_opened": ["W–W from 2.80 to 3.38 Å", "W–W from 2.80 to 3.38 Å", "W–W from 2.80 to 3.38 Å"], "cell_moment_muB": 0, "gap_between_the_cells_levels_at_Γ_eV": {"r²SCAN+rVV10": 1.07, "HSE06+D3(BJ)": 1.56}, "energy_of_deforming_the_sheet_alone_eV": 1.67}, "path": {"about": "From above to below, in r²SCAN+rVV10 on the quicker settings and the coarser mesh. Energies count from the landing from above, and the images' include the smearing's entropy. Images are only roughly relaxed, on springs, and can lie a few per cent over a saddle. Of two humps in a hop that mirror each other only one was climbed.", "steps": [{"minimum_eV": 0.0, "height_A": 0.62, "nearest_neighbours_A": {"W": [1.97, 1.97, 1.97]}}, {"hop": "climbed", "top_eV": 0.28, "images_height_A": [0.62, 0.31, 0.01, -0.31, -0.62], "images_eV": [0.0, 0.14, 0.28, 0.14, 0.0], "images_cell_moment_muB": [0.0, 0.0, 0.0, 0.0, 0.0]}, {"minimum_eV": 0.0, "height_A": -0.62, "nearest_neighbours_A": {"W": [1.97, 1.97, 1.97]}}], "crosses_this_far_from_the_axis_A": 0.0}, "structures": {"about": "Cartesian positions in Å, from r²SCAN+rVV10, of the guest and then of 24 of the sheet's atoms about its way.", "cell": [[14.869, 8.585, 0.0], [-14.869, 8.585, 0.0], [0.0, 0.0, 17.0]], "empty": ["W 3.25 -1.88 0.00", "W 1.40 0.81 0.00", "Se 3.16 0.02 1.65", "Se 3.16 0.02 -1.65", "W 4.90 0.95 0.00", "W -1.40 0.81 0.00", "W -3.28 3.76 0.00", "Se -1.60 2.73 1.65", "Se -1.60 2.73 -1.65", "W 0.00 3.75 0.00", "Se 1.60 2.73 1.65", "Se 1.60 2.73 -1.65", "W 3.28 3.76 0.00", "W -1.62 -4.72 0.00", "W -3.25 -1.88 0.00", "Se -1.56 -2.75 1.65", "Se -1.56 -2.75 -1.65", "W 1.62 -4.72 0.00", "W 0.00 -1.62 0.00", "Se 1.56 -2.75 1.65", "Se 1.56 -2.75 -1.65", "W -4.90 0.95 0.00", "Se -3.16 0.02 1.65", "Se -3.16 0.02 -1.65"], "landing_from_above": ["C 0.00 0.00 0.63", "W 3.27 -1.89 0.01", "W 1.62 0.94 0.01", "Se 3.25 0.02 1.67", "Se 3.26 0.00 -1.67", "W 4.94 0.94 -0.01", "W -1.62 0.94 0.01", "W -3.28 3.81 -0.01", "Se -1.64 2.80 1.67", "Se -1.63 2.82 -1.67", "W 0.00 3.77 0.01", "Se 1.64 2.80 1.67", "Se 1.63 2.82 -1.67", "W 3.28 3.81 -0.01", "W -1.66 -4.75 -0.01", "W -3.27 -1.89 0.01", "Se -1.61 -2.82 1.67", "Se -1.63 -2.82 -1.67", "W 1.66 -4.75 -0.01", "W 0.00 -1.87 0.01", "Se 1.61 -2.82 1.67", "Se 1.63 -2.82 -1.67", "W -4.94 0.94 -0.01", "Se -3.25 0.02 1.67", "Se -3.26 0.00 -1.67"], "top_of_the_path": ["C 0.00 0.00 0.01", "W 3.27 -1.89 0.00", "W 1.69 0.98 0.00", "Se 3.28 0.02 1.68", "Se 3.28 0.02 -1.68", "W 4.97 0.94 0.00", "W -1.69 0.98 0.00", "W -3.29 3.83 0.00", "Se -1.65 2.83 1.68", "Se -1.65 2.83 -1.68", "W 0.00 3.78 0.00", "Se 1.65 2.83 1.68", "Se 1.65 2.83 -1.68", "W 3.29 3.83 0.00", "W -1.67 -4.77 0.00", "W -3.27 -1.89 0.00", "Se -1.62 -2.85 1.68", "Se -1.62 -2.85 -1.68", "W 1.67 -4.77 0.00", "W 0.00 -1.95 0.00", "Se 1.62 -2.85 1.68", "Se 1.62 -2.85 -1.68", "W -4.97 0.93 0.00", "Se -3.28 0.02 1.68", "Se -3.28 0.02 -1.68"]}, "run_times": ["r²SCAN+rVV10 relaxations of the perfect sheet's unit in VASP, at eight lattice constants (3 atoms): 619 s on 32 vCPUs (AMD EPYC).", "r²SCAN+rVV10 relaxation in VASP, with any trials of other spin states, 7 runs (79 to 80 atoms): 591 to 8,015 s each on 32 vCPUs (AMD EPYC, Intel Xeon).", "a search for resting places and paths, by the learned potential PET-MAD-S 1.6 (80 atoms): 141 s on 8 vCPUs (Intel Xeon).", "r²SCAN+rVV10 relaxation of one image across its path, in VASP, 3 runs (80 atoms): 1,669 to 3,654 s each on 16 vCPUs (AMD EPYC).", "r²SCAN+rVV10 search for a saddle in VASP, with the guest's vibrations and any trials of other spin states there (80 atoms): 5,651 s on 32 vCPUs (AMD EPYC).", "single points in VASP, with any trials of other spin states, by r²SCAN+rVV10, rev-vdW-DF2, RPBE+D3(0), 3 runs (79 to 80 atoms): 3,342 to 9,937 s each on 16 vCPUs (AMD EPYC, Intel Xeon).", "single points in VASP, with any trials of other spin states, by r²SCAN+rVV10, HSE06+D3(BJ), 3 runs (79 to 80 atoms): 3,016 to 4,165 s each on 32 vCPUs (AMD EPYC, Intel Xeon).", "single points in VASP, with any trials of other spin states, by r²SCAN+rVV10 (79 atoms): 5,026 s on 16 vCPUs (AMD EPYC).", "the guest's vibrations by finite differences, in r²SCAN+rVV10, in VASP (80 atoms): 1,867 s on 16 vCPUs (AMD EPYC).", "single points in VASP, with any trials of other spin states, by r²SCAN+rVV10, rev-vdW-DF2, RPBE+D3(0) (1 atoms): 802 s on 8 vCPUs (AMD EPYC).", "single points in VASP, with any trials of other spin states, by r²SCAN+rVV10, HSE06+D3(BJ) (1 atoms): 717 s on 8 vCPUs (AMD EPYC).", "single points in VASP, with any trials of other spin states, by r²SCAN+rVV10 (1 atoms): 150 s on 8 vCPUs (AMD EPYC)."]}